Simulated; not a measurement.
{"formula": "Ag6ZnAl5", "space_group": "C2/m", "property": "plasma frequency and Fermi velocity", "method": {"name": "r²SCAN", "program": "The DFT code and BoltzTraP2 26.3.1", "known_error": "In our tests on 28 metals, its plasma frequencies missed the measured ones by 13% in the median and were mostly too high, most of all in the magnets Fe and FeSn, at 1.7 and 2.6 times the measured."}, "notes": ["BoltzTraP2 interpolated the bands from 13610 irreducible k-points. The sums over the Fermi surface are at 300 K, without spin–orbit coupling. The plasma frequency is Drude's, unscreened. All electrons are taken to have one mean free path λ, which isn't calculated. Correlations that make electrons heavier are left out."], "structure": {"cell": {"a": 14.159, "b": 5.75, "c": 4.902, "beta": 104}, "sites": [["Ag", "4g", 0, 0.2509, 0], ["Ag", "8j", 0.167, 0.2503, 0.7603], ["Zn", "2c", 0, 0, 0.5], ["Al", "2d", 0, 0.5, 0.5], ["Al", "4i", 0.1652, 0, 0.2655], ["Al", "4i", 0.3326, 0, 0.734]], "relaxed_in": "r²SCAN", "starting_structure": "a calculated one from the Alexandria database"}, "values": {"plasma_frequency_eV": 6.43, "rms_fermi_velocity_1e5_m_per_s": 10.9, "resistivity_times_mean_free_path_1e-16_ohm_m2": 13.8, "lowest_plasma_frequency_eV": 6.12, "highest_plasma_frequency_eV": 7.0, "resistivity_times_mean_free_path_along_best_axis_1e-16_ohm_m2": 12.0, "resistivity_times_mean_free_path_along_worst_axis_1e-16_ohm_m2": 15.1}, "ground_state": {"method": "r²SCAN", "program": "dft", "energy_above_hull_meV_per_atom": 38, "magnetic_order": "none"}, "notes_on_the_results": {"notes": ["The plasma frequency is 7.00 eV at 7° from the normal to the bc plane, 6.13 at 7° from c and 6.12 along b, with a root mean square of 6.43. On their own k-mesh, these sums have 0.22 states per eV and atom at the Fermi level.", "The resistivity times λ is 12.0 × 10⁻¹⁶ Ω m² at 7° from the normal to the bc plane, 15.0 at 7° from c and 15.1 along b, with a harmonic mean of 13.8.", "The remaining notes are on the crystal's structure and ground state.", "The crystal's relaxation began in space group P-1 with 12 atoms in the primitive cell, and ended within 0.03 Å of the higher symmetry of space group C2/m."]}, "run_times": {"this_property": ["r²SCAN single point with band energies, 23 runs (12 atoms, 240 k-points): from 11 s (bands at 196 k-points) to 57 s (bands at 1,212 k-points) on 16 vCPUs, summing to 9.5 min.", "BoltzTraP2, band interpolation and Boltzmann transport, 3 runs (12 atoms, 5 bands): from 18 s (562 irreducible k-points) to 22 s (1,540 irreducible k-points) on 4 vCPUs (AMD EPYC), summing to 59 s.", "BoltzTraP2, band interpolation and Boltzmann transport, 2 runs (12 atoms, 5 bands): 49 s (4,846 irreducible k-points) and 11 min (13,610 irreducible k-points) on 32 vCPUs.", "Together these used 8.7 vCPU-hours."]}}